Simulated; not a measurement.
{"formula": "ScOCl", "space_group": "Pmmn", "property": "point defect", "of": {"defect": "Cl on O's site"}, "method": {"name": "HSE06 supercell at one k-point, with the atoms held where r²SCAN+rVV10 left them after a search in PBEsol, and corrected for its size", "program": "VASP 6.6.1, with our DFT code for the band gap and the permittivities, and pydefect 0.10.1 for the correction"}, "notes": ["Charges from +1 to −3 were calculated, in a supercell of 48 atoms whose images lie 10.5 Å apart. There, at one mean-value k-point, away from Γ, VASP relaxed 22 defect structures with PBEsol, and then, with r²SCAN+rVV10, the best at each charge that the defect held. A relaxation stops, often at its first step in the second functional, once it is predicted to gain under 4 meV more in the first or 8 meV in the second, and that gain is counted. One that runs out of steps may have up to 50 meV left. The size correction (after Kumagai and Oba) uses a static permittivity of 4.5 to 12.5 by axis.", "The study in r²SCAN has these doubts. A charge more negative than −1 would be unusual for this defect, and isn't counted. Its last electrons may be trapped on the host's atoms beside it. Whether a charge more negative than −1 is stable isn't known, since that turns on an energy that this method can't give. The hybrid ran only on its structures, so a level beside a charge of −2 isn't settled here either.", "The remaining notes are on the crystal's structure and ground state.", "The gap in r²SCAN+rVV10 is typically 20 to 30% too narrow, by our tests."], "caution": "Some of these results are doubtful; see the notes after them.", "values": {"host_band_gap_eV": 6.0, "stable_charges": [1, 0, -1], "further_charges_may_be_stable": true, "transition_levels": [{"charges": "+1/0", "above_valence_band_eV": 4.48, "below_conduction_band_eV": 1.52}, {"charges": "0/-1", "above_valence_band_eV": 4.68, "below_conduction_band_eV": 1.32}]}, "structure": {"origin_choice": 2, "cell": {"a": 3.46, "b": 3.941, "c": 8.097}, "sites": [["Sc", "2a", 0.25, 0.25, 0.1162], ["O", "2b", 0.25, 0.75, 0.0384], ["Cl", "2b", 0.25, 0.75, 0.6606]], "relaxed_in": "r²SCAN+rVV10", "starting_structure": "a calculated one from the Materials Cloud three-dimensional crystals database, as copied in the data set Massive Atomic Diversity"}, "ground_state": {"method": "r²SCAN+rVV10", "program": "our DFT code", "energy_above_hull_meV_per_atom": 18, "magnetic_order": "none"}, "notes_on_the_results": {"notes": ["VASP then ran HSE06 on five of the defect's structures and on the perfect cell, with the atoms held. Those are the states that were stable in r²SCAN or might become so, and the hybrid hasn't tested any other charge. The valence-band top is the perfect cell's highest level, moved by r²SCAN's step from its k-point to the true top, and the gap of 6.0 eV is HSE06's by our DFT code.", "As the Fermi level rises through the gap, the defect's charge goes from +1 to 0, then −1. (+1/0) lies 4.48 eV above the valence-band top and 1.52 eV below the conduction-band bottom. (0/−1) lies 4.68 eV above the valence-band top and 1.32 eV below the conduction-band bottom.", "Counting from the valence-band top, the study from r²SCAN+rVV10's energies, in the same gap, has (+1/0) at 4.30 eV; (0/−1) at 4.56 eV; (−1/−2) at 5.80 eV. Not all of that study's levels are settled.", "At a charge of +1, it has 4 Sc at 2.38 to 2.77 Å, where O had 4 Sc at 2.07 to 2.14 Å, and lies 0.9 Å off the site. At a charge of 0, with one unpaired electron and 85% of the atoms' spin on four Sc, it has 2 Sc at 2.51 Å and 2 Cl at 3.06 Å, where O had 4 Sc at 2.07 to 2.14 Å (of which 2 Sc are now 3.11 to 4.14 Å away), and lies 2.0 Å off the site, and 2 Cl atoms have moved 0.9 Å away from the defect's site. At a charge of −1, it has 2 Sc at 2.54 Å, 2 Cl at 3.02 Å and 1 O at 3.03 Å, where O had 4 Sc at 2.07 to 2.14 Å (of which 2 Sc are now 3.19 to 4.29 Å away), and lies 2.2 Å off the site, and 2 Cl atoms have moved 0.9 to 1.0 Å away from the defect's site.", "At a charge of 0 and −1 it has moved so far that it is really an interstitial beside a vacancy. Only the nearest neighbours are listed, so longer bonds may be left out.", "The charge 0 is stable by only 0.10 eV, which is within this method's error, so it may not be stable at all. HSE06 often makes so wide a gap too narrow, by a few tenths of an eV or, in the widest, by over 2 eV, so levels may lie further from one edge or both than is given, and one just inside the true gap may be missed.", "The remaining notes are on the crystal's structure and ground state.", "The crystal lies 18 meV per atom above another structure of this formula, one built by analogy with a form of YOCl, in space group R-3m."], "on_the_method": {"known_error": "This sort of defect wasn't checked systematically, but donors' levels deeper than 0.1 eV were 0.3 eV from measured ones on average, and anion vacancies' 0.5 eV."}}, "run_times": {"this_property": ["Our DFT code, r²SCAN single point, 2 runs (6 atoms): 5 s (80 k-points) and 8 s (336 k-points) on 4 vCPUs (AMD EPYC).", "Our DFT code, r²SCAN single point with band energies, 2 runs (6 atoms, 80 k-points): 5 s (bands at 4 k-points) and 9 s (bands at 127 k-points) on 4 vCPUs (AMD EPYC).", "Our DFT code, HSE06 single point with band energies (6 atoms, 64 k-points, bands at 3 k-points): 24 s on 16 vCPUs (Intel Xeon).", "Our DFT code, r²SCAN single point with band energies (6 atoms, 216 k-points, bands at 4 k-points): 6 s on 4 vCPUs (Intel Xeon).", "Our DFT code, r²SCAN DFPT Γ-point phonons, permittivity and Born charges with their ground state (6 atoms, 80 k-points, further k-points of its own for the field's response): 29 s on 4 vCPUs (Intel Xeon).", "pydefect, finite-size charge corrections, 27 runs: 2 to 3 s each on 4 vCPUs, summing to 60 s.", "Its runs, timed or not, include those on the perfect crystal, and the semilocal search for the defect's structures."]}}